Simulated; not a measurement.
{"formula": "U2SbO2", "space_group": "I4/mmm", "property": "relaxed structure and formation energy", "method": {"name": "r²SCAN", "program": "dft", "known_error": "On compounds of Pa to Cm in our tests, with or without rVV10, it missed over 50 measured formation enthalpies by 0.07 to 0.08 eV per atom and 147 volumes by 2.2% on average. Its competing phases and elements may have used any of our builds. Put on one zero, their energies agreed within 0.13 meV per atom in nine of ten, but about one magnetic run in fifty ended in another state."}, "notes": ["A learned potential took the relaxation's first steps, and DFT finished it. No distortion of lower symmetry was looked for, except any that an order of spins or orbitals brings, so the crystal may be unstable against one.", "The values with spin–orbit coupling rest on a further run, with no atom moved and the spins started along c. All the others leave it out. With Pa to Cm we haven't tested the coupling's effect on the formation energy against measurement, and it can differ much between functionals and between programs.", "The hull is built from a list of measured and predicted phases of these elements, in the same method. Most of those were relaxed by a learned potential and then loosely by DFT, which in a few left the potential's cell as it was.", "In our tests the cohesive energies of Th to Cm missed by up to 1 eV per atom.", "The states at the Fermi level are averaged over about 0.1 eV.", "The formation energy is relative to α-U, rhombohedral Sb and O₂ molecules.", "Our list of phases has no other structure of this formula, so none was compared.", "A partly filled 5f shell has several states in r²SCAN, and a calculation can end in one that is up to 0.1 eV per atom above the lowest, with another gap and another ranking of the magnetic orders. In our tests, r²SCAN's volumes for metals with moments on uranium ran from 4% too small to 7% too large.", "The moments on uranium are the spins alone, without the orbital moment, which opposes the spin and is usually as large or larger. The real moments on uranium, and their order, may be quite different, and in many such metals they vanish.", "Uranium has no stable isotope, so this crystal is radioactive.", "DFT can miss strong correlation in the 5f bands of uranium, so the real states at the Fermi level may be quite different.", "Without a U, r²SCAN can turn an insulating oxide or halide with moments into a metal.", "r²SCAN can give a metal moments that are too large, or that the real one lacks, and can choose the wrong order."], "structure": {"cell": {"a": 3.922, "c": 12.698}, "sites": [["U", "4e", 0, 0, 0.3502], ["Sb", "2a", 0, 0, 0], ["O", "4d", 0, 0.5, 0.25]], "relaxed_in": "r²SCAN", "before_relaxation": {"source": "a guess, made by putting other elements into another crystal's structure, and relaxing or resizing it with learned potentials", "space_group": "I4/mmm", "cell": {"a": 3.936, "c": 12.357}, "sites": [["U", "4e", 0, 0, 0.3512], ["Sb", "2a", 0, 0, 0], ["O", "4d", 0, 0.5, 0.25]]}}, "values": {"formation_energy_eV_per_atom": -2.528, "energy_above_hull_meV_per_atom": 0, "cohesive_energy_eV_per_atom": 6.36, "band_gap_eV": 0.0, "states_at_fermi_level_per_eV_per_atom": 0.73, "unenhanced_sommerfeld_coefficient_mJ_per_K2_per_mol_of_atoms": 1.72, "density_g_per_cm3": 10.71, "volume_Å3_per_atom": 19.53, "magnetic_order": "ferromagnetic", "kind_of_order_is_decided_in_this_method": true, "net_moment_μB_per_formula_unit": 5.0, "formation_energy_with_spin_orbit_eV_per_atom": -2.521, "band_gap_with_spin_orbit_eV": 0.0, "states_at_fermi_level_with_spin_orbit_per_eV_per_atom": 0.82, "dimensions_of_bonding": 3, "is_polar": false, "nearest_neighbours_Å": {"U–O": 2.34, "U–Sb": 3.36}, "neighbours": {"U": "4 O at 2.34 Å, 4 Sb at 3.36 Å and 5 U (4 at 3.76 and 1 at 3.80 Å)", "Sb": "8 U at 3.36 Å", "O": "4 U at 2.34 Å"}, "shortest_distances_of_other_pairs_Å": {"Sb–Sb": 3.92}, "lowest_mixture_of_other_formulas": [{"formula": "U3SbO4", "space_group": "P4/mmm", "share_of_atoms": 0.8, "formation_energy_eV_per_atom": -2.973, "structure_is_from": "our own calculations"}, {"formula": "USb", "space_group": "R-3m", "share_of_atoms": 0.2, "formation_energy_eV_per_atom": -0.727, "structure_is_from": "the Materials Project"}], "energy_above_that_mixture_meV_per_atom": -3}, "notes_on_the_results": {"notes": ["Through its 4 O, U shares edges with 4 U, and corners with 4 U (U–O–U 114°). That count leaves out Sb.", "The relaxed crystal is itself among the listed phases, one built by analogy with a form of Ce₂SbO₂.", "A distortion to a lower symmetry strains the crystal by up to 0.6% and shifts atoms by up to 0.01 Å, which is averaged out in the structure that is given. Before that averaging, U has 4 O (2 at 2.32 and 2 at 2.35 Å)."]}, "run_times": {"relaxation_and_ground_state": ["The learned potential PET-OMat, first guess at the structure, which DFT may not use (5 atoms): 8 s on 4 vCPUs (Intel Xeon).", "r²SCAN single point, 23 runs: from 15 s (5 atoms, 400 k-points, light settings) to 4.2 min (5 atoms, 972 k-points, spin-polarised) on 4 vCPUs (Intel Xeon), summing to 31 min.", "r²SCAN single point, 4 runs (spin-polarised, light settings): from 44 s (10 atoms, 288 k-points) to 3.4 min (20 atoms, 128 k-points) on 16 vCPUs (Intel Xeon), summing to 7.1 min.", "r²SCAN single point (20 atoms, 288 k-points, spin-polarised): 13 min on 32 vCPUs (Intel Xeon).", "r²SCAN relaxation (5 atoms, 400 k-points, spin-polarised, 6 steps): 3.4 min on 4 vCPUs (Intel Xeon).", "r²SCAN relaxation, 8 runs (spin-polarised): from 65 s (10 atoms, 480 k-points, 2 steps) to 27 min (20 atoms, 120 k-points, 6 steps) on 16 vCPUs (Intel Xeon), summing to 51 min.", "r²SCAN single point, 3 runs (10 atoms, spin-polarised): from 14 s (288 k-points, light settings) to 39 s (240 k-points, light settings) on 16 vCPUs, summing to 68 s.", "r²SCAN relaxation, with its SCF unconverged (20 atoms, 120 k-points, spin-polarised): 3.9 min on 16 vCPUs (Intel Xeon).", "r²SCAN relaxation, stopped by an error (10 atoms, 225 k-points, spin-polarised): 92 s on 16 vCPUs (Intel Xeon).", "r²SCAN single point with band energies (5 atoms, 972 k-points, bands at 363 k-points, spin-polarised): 43 s on 16 vCPUs (Intel Xeon).", "r²SCAN single point with band energies (5 atoms, 972 k-points, bands at 8 k-points, spin-polarised): 2.4 min on 4 vCPUs (Intel Xeon).", "r²SCAN single point with density of states (5 atoms, 243 k-points, 1,944-point k-mesh for the density of states, spin-polarised): 34 s on 16 vCPUs (Intel Xeon).", "r²SCAN+SOC single point with density of states (5 atoms, 243 k-points, 1,944-point k-mesh for the density of states): 37 s on 16 vCPUs (Intel Xeon).", "Together these used 27 vCPU-hours."]}}